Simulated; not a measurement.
{"formula": "Lu4Zr3O12", "space_group": "P-1", "property": "band gap under pressure", "method": {"name": "r²SCAN, from cells of slightly less and more volume with the shape and atoms relaxed, at 0 K", "program": "dft", "known_error": "In our tests of r²SCAN on nine mostly stiff crystals without moments, the gap's dE/d ln V was on average 1.0 eV from the measured one and its dE/dP 7 meV per GPa, though a soft crystal's error per GPa can be many times that."}, "notes": ["The remaining notes are on the crystal's structure and ground state.", "The gap in r²SCAN is typically 20 to 30% too narrow, by our tests."], "caution": "Some of these results are doubtful; see the notes after them.", "structure": {"cell": {"a": 6.267, "b": 6.287, "c": 6.432, "alpha": 99.78, "beta": 98.94, "gamma": 99.42}, "sites": [["Lu", "2i", 0.307, 0.1355, 0.6108], ["Lu", "2i", 0.3892, 0.6984, 0.865], ["Zr", "1a", 0, 0, 0], ["Zr", "2i", 0.1498, 0.6048, 0.3257], ["O", "2i", 0.0335, 0.6767, 0.8922], ["O", "2i", 0.0814, 0.9207, 0.3111], ["O", "2i", 0.1736, 0.4278, 0.5738], ["O", "2i", 0.3162, 0.0706, 0.9404], ["O", "2i", 0.4153, 0.5804, 0.1783], ["O", "2i", 0.416, 0.8132, 0.5683]], "relaxed_in": "r²SCAN", "starting_structure": "a calculated one from the Materials Project"}, "values": {"gap_slope_with_pressure_meV_per_GPa": 0.7, "gap_slope_with_log_volume_eV": -0.12, "least_direct_gap_slope_with_log_volume_eV": -0.15, "hydrostatic_bulk_modulus_GPa": 174}, "ground_state": {"method": "r²SCAN", "program": "dft", "energy_above_hull_meV_per_atom": 0, "band_gap_eV": 4.59, "magnetic_order": "none"}, "notes_on_the_results": {"notes": ["With 2% less and more volume (steps of 0.02 in ln V), and the shape and atoms relaxed, the pressure changes by +3.59 and −3.36 GPa, which is a bulk modulus of 174 GPa. Each 1% of volume changes a by 0.24%, b by 0.26% and c by 0.50%, and the angles too.", "The r²SCAN gap changes by +1 meV when squeezed and by −4 meV when stretched, so dE/d ln V is −0.12 eV and dE/dP is 0.7 meV per GPa. The two sides differ, so that slope is rough.", "The least direct gap changes by +2 meV when squeezed and by −4 meV when stretched, so its dE/d ln V is −0.15 eV and its dE/dP is 0.9 meV per GPa.", "A slope of under 1 eV in the volume is within the method's error, so even its sign is unsure."]}, "run_times": {"this_property": ["r²SCAN relaxation in a fixed cell, 11 runs (19 atoms, 180 k-points): from 33 s (3 steps) to 53 s (5 steps) on 16 vCPUs (AMD EPYC), summing to 7.7 min.", "r²SCAN single point with band energies, 3 runs (19 atoms, 48 k-points): from 11 s (bands at 79 k-points) to 16 s (bands at 80 k-points) on 16 vCPUs (AMD EPYC), summing to 39 s.", "Together these used 2.2 vCPU-hours."]}}